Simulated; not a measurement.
{"formula": "Ca2MnRh2", "space_group": "Immm", "property": "relaxed structure and formation energy", "method": {"name": "r²SCAN", "program": "dft", "known_error": "On magnetic metals in our tests, it missed measured formation enthalpies by 0.08 eV per atom and volumes by 2% on average. Its competing phases and elements may have used any of our builds. Put on one zero, their energies agreed within 0.13 meV per atom in nine of ten, but about one magnetic run in fifty ended in another state."}, "notes": ["A learned potential took the relaxation's first steps, and DFT finished it. No distortion of lower symmetry was looked for, except any that an order of spins or orbitals brings, so the crystal may be unstable against one.", "The hull is built from a list of measured and predicted phases of these elements, in the same method. Most of those were relaxed by a learned potential and then loosely by DFT, which in a few left the potential's cell as it was.", "In our tests the cohesive energies of 22 transition metals missed by 0.4 eV per atom on average, and a compound carries its elements' errors in proportion.", "The states at the Fermi level are averaged over about 0.1 eV.", "The formation energy is relative to fcc Ca, antiferromagnetic δ-Mn (lower in r²SCAN than its usual form) and fcc Rh.", "Our list of phases has no other structure of this formula, so none was compared.", "r²SCAN can give a metal moments that are too large, or that the real one lacks, and can choose the wrong order."], "values": {"formation_energy_eV_per_atom": -0.408, "energy_above_hull_meV_per_atom": 0, "cohesive_energy_eV_per_atom": 4.06, "band_gap_eV": 0.0, "states_at_fermi_level_per_eV_per_atom": 0.41, "unenhanced_sommerfeld_coefficient_mJ_per_K2_per_mol_of_atoms": 0.96, "density_g_per_cm3": 5.49, "volume_Å3_per_atom": 20.6, "magnetic_order": "antiferromagnetic", "kind_of_order_is_decided_in_this_method": true, "net_moment_μB_per_formula_unit": 0.0, "dimensions_of_bonding": 3, "is_polar": false, "nearest_neighbours_Å": {"Mn–Rh": 2.54, "Ca–Rh": 3.03}, "neighbours": {"Ca": "6 Rh (4 at 3.03 and 2 at 3.04 Å), 4 Mn (2 at 3.34 and 2 at 3.36 Å) and 5 Ca (1 at 3.58 and 4 at 3.60 Å)", "Mn": "4 Rh at 2.54 Å and 8 Ca (4 at 3.34 and 4 at 3.36 Å) [distorted icosahedron]", "Rh": "2 Mn at 2.54 Å, 2 Rh at 2.68 and 3.01 Å and 6 Ca (4 at 3.03 and 2 at 3.04 Å)"}, "lowest_mixture_of_other_formulas": [{"formula": "Ca2MnRh3", "space_group": "R-3m", "share_of_atoms": 0.494, "formation_energy_eV_per_atom": -0.449, "structure_is_by_analogy": true}, {"formula": "Ca5Rh2", "space_group": "C2/c", "share_of_atoms": 0.329, "formation_energy_eV_per_atom": -0.333, "structure_is_from": "Alexandria"}, {"formula": "Mn2Rh", "space_group": "Cmcm", "share_of_atoms": 0.176, "formation_energy_eV_per_atom": -0.39, "structure_is_from": "Alexandria"}], "energy_above_that_mixture_meV_per_atom": -7}, "structure": {"cell": {"a": 4.083, "b": 5.694, "c": 8.862}, "sites": [["Ca", "4i", 0, 0, 0.2979], ["Mn", "2b", 0, 0.5, 0.5], ["Rh", "4g", 0, 0.2643, 0]], "relaxed_in": "r²SCAN", "before_relaxation": {"source": "a calculated one from the Alexandria database", "space_group": "Immm", "cell": {"a": 4.112, "b": 5.657, "c": 8.955}, "sites": [["Ca", "4i", 0, 0, 0.2971], ["Mn", "2b", 0, 0.5, 0.5], ["Rh", "4g", 0, 0.2614, 0]]}}, "notes_on_the_results": {"notes": ["The relaxed crystal is itself among the listed phases, one from Alexandria."]}, "run_times": {"relaxation_and_ground_state": ["The learned potential PET-OMat, first guess at the structure, which DFT may not use (5 atoms): 12 s on 4 vCPUs (AMD EPYC).", "r²SCAN single point, 4 runs (5 atoms, spin-polarised): from 8 s (96 k-points) to 28 s (864 k-points) on 4 vCPUs (AMD EPYC), summing to 69 s.", "r²SCAN single point, 6 runs (10 atoms, spin-polarised): from 8 s (270 k-points, light settings) to 18 s (432 k-points) on 16 vCPUs, summing to 74 s.", "r²SCAN relaxation, 2 runs (spin-polarised): 11 s (5 atoms, 432 k-points, 5 steps) and 15 s (10 atoms, 216 k-points, 4 steps) on 16 vCPUs (AMD EPYC).", "r²SCAN single point with band energies (10 atoms, 432 k-points, bands at 294 k-points, spin-polarised): 28 s on 16 vCPUs (AMD EPYC).", "Together these used 40 vCPU-minutes."]}}